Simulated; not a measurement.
{"formula": "AgNi3O2F6", "space_group": "P-3m1", "property": "plasma frequency and Fermi velocity", "method": {"name": "r²SCAN+U (U = 2.4 eV on Ni)", "program": "The DFT code and BoltzTraP2 26.3.1", "known_error": "In our tests on 28 metals, its plasma frequencies missed the measured ones by 13% in the median and were mostly too high, most of all in the magnets Fe and FeSn, at 1.7 and 2.6 times the measured."}, "notes": ["BoltzTraP2 interpolated the bands from 449 irreducible k-points. The sums over the Fermi surface are at 300 K, without spin–orbit coupling. The plasma frequency is Drude's, unscreened. All electrons are taken to have one mean free path λ, which isn't calculated. Correlations that make electrons heavier are left out.", "These figures depend on the U, and this method can leave a real Mott insulator metallic.", "These are the figures of the magnetic order that is given, and can change much with that order.", "The remaining notes are on the crystal's structure and ground state.", "r²SCAN+U can choose the wrong magnetic order, or give one to a crystal that really has none."], "caution": "Some of these results are doubtful; see the notes after them.", "structure": {"cell": {"a": 5.772, "c": 5.188}, "sites": [["Ag", "1a", 0, 0, 0], ["Ni", "3f", 0.5, 0, 0.5], ["O", "2d", "1/3", "2/3", 0.3349], ["F", "6i", 0.1727, 0.8273, 0.7122]], "relaxed_in": "r²SCAN+U (U = 2.4 eV on Ni)", "starting_structure": "a calculated one, made by putting other elements into a structure from the Materials Project or the Crystallography Open Database and relaxing it with the learned potential PET-OMat"}, "values": {"plasma_frequency_eV": 0.96, "rms_fermi_velocity_1e5_m_per_s": 1.4, "resistivity_times_mean_free_path_1e-16_ohm_m2": 85.1, "lowest_plasma_frequency_eV": 0.63, "highest_plasma_frequency_eV": 1.09, "resistivity_times_mean_free_path_along_best_axis_1e-16_ohm_m2": 72.9, "resistivity_times_mean_free_path_along_worst_axis_1e-16_ohm_m2": 128, "spin_polarisation_of_current_percent": 100}, "ground_state": {"method": "r²SCAN+U", "program": "dft", "energy_above_hull_meV_per_atom": 218, "magnetic_order": "ferrimagnetic"}, "notes_on_the_results": {"notes": ["The plasma frequency is 1.09 eV in the ab plane and 0.63 along c, with a root mean square of 0.96.", "The resistivity times λ is 72.9 × 10⁻¹⁶ Ω m² in the ab plane and 128 along c, with a harmonic mean of 85.1.", "The mean plasma frequency is 0.96 eV for the majority spin and 0.00 eV for the minority spin, which add in squares. In these sums the two spins have 0.23 and 0.00 states per eV and atom. With one relaxation time, the current's spin polarisation is 100%, in favour of the majority spin.", "In this method it has few carriers, whose number rests on a slight overlap of the bands, so these figures are only rough.", "The remaining notes are on the crystal's structure and ground state.", "The crystal comes out as a metal with its U, which suits insulators: a U favours moments, and an order of charges or orbitals that would open a gap can be missed."]}, "run_times": {"this_property": ["r²SCAN+U single point with band energies, 5 runs (12 atoms, 750 k-points, spin-polarised): from 20 s (bands at 70 k-points) to 35 s (bands at 320 k-points) on 16 vCPUs (AMD EPYC), summing to 2.3 min.", "BoltzTraP2, band interpolation and Boltzmann transport, 3 runs (12 atoms, 5 bands): from 3 s (70 irreducible k-points) to 4 s (449 irreducible k-points) on 4 vCPUs (AMD EPYC), summing to 11 s.", "Together these used 38 vCPU-minutes."]}}